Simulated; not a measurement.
{"formula": "LiAl(PO4)(OH)", "space_group": "P-1", "property": "band gap under pressure", "method": {"name": "r²SCAN, from cells of slightly less and more volume with the shape and atoms relaxed, at 0 K", "program": "dft", "known_error": "In our tests of r²SCAN on nine mostly stiff crystals without moments, the gap's dE/d ln V was on average 1.0 eV from the measured one and its dE/dP 7 meV per GPa, though a soft crystal's error per GPa can be many times that."}, "notes": ["The remaining notes are on the crystal's structure and ground state.", "The gap in r²SCAN is typically 20 to 30% too narrow, by our tests."], "values": {"gap_slope_with_pressure_meV_per_GPa": 63.5, "gap_slope_with_log_volume_eV": -7.34, "least_direct_gap_slope_with_log_volume_eV": -7.58, "hydrostatic_bulk_modulus_GPa": 116}, "structure": {"cell": {"a": 5.032, "b": 5.192, "c": 7.037, "alpha": 106.55, "beta": 109.33, "gamma": 97.93}, "sites": [["Li", "2i", 0.2508, 0.6088, 0.1837], ["Al", "1a", 0, 0, 0], ["Al", "1b", 0, 0, 0.5], ["H", "2i", 0.3407, 0.0703, 0.347], ["P", "2i", 0.3255, 0.6411, 0.7674], ["O", "2i", 0.1211, 0.673, 0.8905], ["O", "2i", 0.139, 0.9594, 0.2746], ["O", "2i", 0.2611, 0.7902, 0.6047], ["O", "2i", 0.3034, 0.3319, 0.6611], ["O", "2i", 0.3562, 0.2392, 0.0724]], "relaxed_in": "r²SCAN", "starting_structure": "a measured one from the Crystallography Open Database"}, "ground_state": {"method": "r²SCAN", "program": "dft", "energy_above_hull_meV_per_atom": 0, "band_gap_eV": 6.75, "magnetic_order": "none"}, "notes_on_the_results": {"notes": ["With 2% less and more volume (steps of 0.02 in ln V), and the shape and atoms relaxed, the pressure changes by +2.40 and −2.22 GPa, which is a bulk modulus of 116 GPa. Each 1% of volume changes a by 0.34%, b by 0.28% and c by 0.37%, and the angles too.", "The r²SCAN gap changes by +147 meV when squeezed and by −147 meV when stretched, so dE/d ln V is −7.34 eV and dE/dP is 63.5 meV per GPa.", "The least direct gap changes by +151 meV when squeezed and by −152 meV when stretched, so its dE/d ln V is −7.58 eV and its dE/dP is 65.5 meV per GPa."]}, "run_times": {"this_property": ["r²SCAN relaxation in a fixed cell, 4 runs (18 atoms, 270 k-points): from 10 s (1 step) to 28 s (5 steps) on 16 vCPUs, summing to 71 s.", "r²SCAN relaxation in a fixed cell, 5 runs (18 atoms, 270 k-points): from 43 s (5 steps) to 3.6 min (6 steps) on 4 vCPUs, summing to 8.1 min.", "r²SCAN single point with band energies, 3 runs (18 atoms, 72 k-points, bands at 94 k-points): 8 to 11 s each on 16 vCPUs (AMD EPYC), summing to 28 s.", "Together these used 59 vCPU-minutes."]}}